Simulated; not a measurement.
{"formula": "ThGeTe", "space_group": "I4/mmm", "property": "orbital make-up of the electronic states", "method": {"name": "r²SCAN+rVV10, with Löwdin's projections of the states", "program": "our DFT code", "known_error": "In our tests on 61 crystals, our DFT code and VASP agreed within 0.05 eV on a centre and 1 point on a share nine times in ten, but another choice of orbitals often changes a share by 10 to 60% of itself, and typically moves a centre by 0.1 eV, or by 0.3 for an early metal's d and 0.7 for a metal's p."}, "notes": ["Our DFT code projects the states on free atoms' orbitals, made orthogonal by Löwdin's method, and our own script averages over energy, so counts and shares are approximate.", "A shell's centre is the mean energy of the middle 80% of its filled states, over all its element's atoms, and its marks are the means around their 10% and 90% points. Its count includes its share of the bonds, so a formally empty shell has one too.", "Energies are from the Fermi level, and states are counted down to −12 eV, or −17 for Th 6d, Ge 4s, Ge 4p, Te 5s and Te 5p. A shell may have gaps between its marks, so its centre is a mean and needn't be a level. Weight in a distant band can pull a mark far out, and the centre too.", "Densities of states are of both spins, and are converged to about 5%, except beside narrow peaks and in dips. Those at the Fermi level are averaged over about 0.1 eV, so beside a steep edge they take in its tail.", "The rest of the states lies in shells that aren't named, such as most elements' outer s, or in no orbital, as between the atoms. Most metals' empty p shells aren't projected on, so their neighbours' counts and shares take in part of that weight.", "The d shell of Th is wide enough to take in part of the neighbours' states, so its weight in the filled states and at the Fermi level can be too high.", "The f shell of Th is empty in the free atom, so its count is mixed in from other states, and its weight in the filled states and at the Fermi level depends much on the projection.", "These states are calculated without spin–orbit coupling, which would split Te 5p, Th 5f and Th 6d.", "The remaining notes are on the crystal's structure and ground state.", "A real form can lie above another if it is made at high pressure or temperature. DFT can also misrank two forms, as r²SCAN puts rutile above anatase, and hcp Co above bcc."], "caution": "The crystal's structure or ground state is in some doubt; see the notes after the results.", "values": {"filled_shells": {"Th 6d": {"electrons_per_atom": 2.7, "centre_eV": null, "lower_mark_eV": null, "upper_mark_eV": -1.2}, "Th 5f": {"electrons_per_atom": 0.6, "centre_eV": -1.87, "lower_mark_eV": -5.2, "upper_mark_eV": -0.5}, "Ge 4s": {"electrons_per_atom": 1.4, "centre_eV": -8.01, "lower_mark_eV": -9.7, "upper_mark_eV": -4.6}, "Ge 4p": {"electrons_per_atom": 2.6, "centre_eV": -2.16, "lower_mark_eV": -5.9, "upper_mark_eV": -0.8}, "Te 5s": {"electrons_per_atom": 1.6, "centre_eV": -11.45, "lower_mark_eV": -12.0, "upper_mark_eV": -10.0}, "Te 5p": {"electrons_per_atom": 4.3, "centre_eV": -3.17, "lower_mark_eV": -4.8, "upper_mark_eV": -1.5}}, "states_at_the_fermi_level_per_eV_per_atom": 0.2, "mean_states_per_eV_per_atom_in_ranges_from_the_fermi_level": {"−1.5 to 0 eV": 0.56, "−0.3 to 0 eV": 0.14, "0 to 0.3 eV": 0.25, "0 to 1.5 eV": 0.42}, "shares_at_the_fermi_level_percent": {"Ge 4p": 37, "Th 5f": 20, "Th 6d": 19, "Te 5p": 15, "Ge 4s": 4, "the rest": 4}, "states_at_the_fermi_level_per_eV_per_atom_of_its_element": {"Th 6d": 0.11, "Th 5f": 0.12, "Ge 4s": 0.023, "Ge 4p": 0.22, "Te 5s": 0.002, "Te 5p": 0.091}}, "structure": {"cell": {"a": 4.217, "c": 18.27}, "sites": [["Th", "4e", 0, 0, 0.1227], ["Ge", "4c", 0, 0.5, 0], ["Te", "4e", 0, 0, 0.3111]], "relaxed_in": "r²SCAN+rVV10", "starting_structure": "a calculated one from the Materials Project"}, "ground_state": {"method": "r²SCAN+rVV10", "program": "our DFT code", "energy_above_hull_meV_per_atom": 9, "magnetic_order": "none"}, "notes_on_the_results": {"notes": ["Part of Th 6d lies far down, among the s bands, which pull its lower mark down to −9.2 eV, and can pull its centre too, which comes out at −3.29 eV, so neither is given as a value.", "Within 1.5 eV of the Fermi level the density of states, per eV and atom and averaged over about 0.1 eV, is highest (1.37) at −1.35 eV. It stays above half of that from −1.58 to −1.07 eV, which reaches beyond those 1.5 eV. Within 1.5 eV of the Fermi level it is lowest (0.11) at −0.10 eV.", "The remaining notes are on the crystal's structure and ground state.", "The crystal lies 9 meV per atom above another structure of this formula, one from our own calculations in space group Imm2."]}, "run_times": {"this_property": ["Our DFT code, r²SCAN+rVV10 single point with density of states (6 atoms, 9×9×9 k-mesh, 16×16×16 k-mesh for the density of states): 17 s on 16 vCPUs (AMD EPYC)."]}}